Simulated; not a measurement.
{"formula": "Ca2Pt4Ga3Ge", "space_group": "P-4m2", "property": "optical response and colour of a metal", "method": {"name": "r²SCAN", "program": "dft", "known_error": "In our tests on 21 metals, its reflectance near 633 nm missed the measured one by 4 percentage points in the median, but by 19 to 28 in copper, TiN and AuAl₂, and in an earlier test by 38 in VN."}, "notes": ["The spectrum is that of independent particles, without local fields or spin–orbit coupling. The free electrons' damping isn't calculated, but taken as 0.1 eV. The transitions between bands are smeared by 0.1 eV, and their lifetimes, which would smooth peaks and dips, are left out.", "A reflectance is a flat surface's at normal incidence, and the colour is that of its mirror reflection in daylight. They and ε are means over polarisations. The film is free-standing and has that mean ε, and the sunlight is AM1.5G. The sphere is far smaller than the wavelength, and a value for a range is a mean over photon energy.", "The lowest plasmon is taken as the first energy at which ε₁ rises through zero with an ε₂ under 2, or under 5 if that zero is sharp. The strongest peak of energy loss can lie far higher. Over 8 eV ε₁ often grazes zero, so the plasmon can be many eV wide, and another zero could have counted. Its energy hasn't been tested against measurement."], "values": {"unscreened_plasma_energy_of_free_electrons_eV": 3.92, "least_unscreened_plasma_energy_over_polarisations_eV": 2.7, "polarisation_of_plasmon_and_onset": "across c", "lowest_plasmon_eV": 13.78, "interband_onset_eV": null, "reflectance_percent": {"450 nm": 57, "550 nm": 68, "633 nm": 69, "650 nm": 70}, "permittivity_at_633_nm": {"ε1": -13, "ε2": 17}, "interband_ε2": {"0.5 eV": 85, "0.75 eV": 52, "1 eV": 49, "1.25 eV": 44, "1.5 eV": 32, "2 eV": 16, "3 eV": 6.4, "5 eV": 6.3}, "plasmonic_quality_−ε1/ε2_at_633_nm": 0.8, "colour_CIELAB": {"L*": 85, "a*": -2, "b*": 9, "C*": 9}, "sunlight_absorbed_by_an_opaque_piece_percent": 33, "daylight_through_a_10_nm_film_percent": 30, "width_of_hyperbolic_range_eV": 0.0, "absorption_of_a_small_sphere_in_water_um2_per_um3": {"400 to 700 nm": 26, "700 to 1350 nm": 3.8}, "mean_interband_ε2_from_800_to_2500_nm": 50}, "structure": {"cell": {"a": 4.18, "c": 10.642}, "sites": [["Ca", "2g", 0, 0.5, 0.2526], ["Pt", "1a", 0, 0, 0], ["Pt", "1b", 0.5, 0.5, 0], ["Pt", "2g", 0, 0.5, 0.633], ["Ga", "1c", 0.5, 0.5, 0.5], ["Ga", "2g", 0, 0.5, 0.8656], ["Ge", "1d", 0, 0, 0.5]], "relaxed_in": "r²SCAN", "starting_structure": "a calculated one from the Alexandria database"}, "ground_state": {"method": "r²SCAN", "program": "dft", "energy_above_hull_meV_per_atom": 12, "magnetic_order": "none"}, "notes_on_the_results": {"notes": ["The free electrons' plasma energy is 3.92 eV (4.4 across c and 2.7 along c). The plasmon is given for light polarised across c, where the crystal conducts best. That polarisation's ε₁ first rises through zero at 4.43 eV, but with an ε₂ of 5.0 that is too damped to count as a plasmon. The lowest zero that is sharp, or has little loss, is the plasmon at 13.78 eV.", "For light polarised across c, the ε₂ of the transitions between bands is already over 1 at 0.3 eV, the lowest energy that is looked at, so no onset is given. A clear window, in which it stays under 1 just above the plasmon, is looked for only where the plasmon lies under 5 eV.", "At 633 nm, by axis, ε is −10 + 16i across c and −19 + 17i along c. Depending on the polarisation, it reflects 66% across c and 76% along c, a contrast of 11 points by the unrounded values.", "Between 0.5 and 5 eV, a small sphere of it in water absorbs with its most prominent peak at 2.98 eV, where its cross-section for each volume is 54 μm² per μm³ and ε is −3.1 + 3.9i for the polarisation that absorbs most. The sphere's plasmon needs ε₁ near −3.5 and a small ε₂.", "From 5.32 eV to 7.01 eV, ε₁ is negative for one polarisation and positive for another, and that is the widest of several such stretches. But to count as hyperbolic it has to be larger in size than ε₂ in both, and no such range is 0.05 eV wide. Within that stretch it comes nearest at 6.20 eV, where ε is 0.89 + 5.3i across c and −2.1 + 5.5i along c."]}, "run_times": {"this_property": ["r²SCAN single point with independent-particle optics (10 atoms, 324 k-points, 162-point k-mesh for the optics, 161 bands, k·p interpolation between the k-points): 2.5 min on 4 vCPUs (AMD EPYC)."]}}